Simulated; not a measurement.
{"formula": "Cs2RbInAs2", "space_group": "Ibam", "property": "Bader charges", "method": {"name": "r²SCAN+rVV10, with Bader's analysis of the density", "program": "our DFT code", "known_error": "In our tests on over 100 crystals, our DFT code's and VASP's mean charges of an element differed by 0.01 e in the median, and by about 0.3 e at most, in perchlorates, where our DFT code's match a calculation with all the electrons."}, "notes": ["A Bader charge is not an oxidation state: in a salt it's usually smaller, and in an alloy it also counts how the atoms share the space.", "Our own script averages the atoms' charges, and gives any maximum of the density on a bond between two like atoms of a non-metal or metalloid to those atoms."], "caution": "The crystal's structure or ground state is in some doubt; see the notes after the results.", "values": {"mean_charges_e": {"Cs": 0.7, "Rb": 0.7, "In": 0.64, "As": -1.37}, "mean_basin_volumes_Å3": {"Cs": 42.7, "Rb": 28.0, "In": 22.5, "As": 44.0}}, "structure": {"cell": {"a": 7.954, "b": 15.936, "c": 7.111}, "sites": [["Cs", "8j", 0.235, 0.3235, 0], ["Rb", "4a", 0, 0, 0.25], ["In", "4b", 0.5, 0, 0.25], ["As", "8j", 0.1836, 0.593, 0]], "relaxed_in": "r²SCAN+rVV10", "starting_structure": "a calculated one from the Alexandria database"}, "ground_state": {"method": "r²SCAN+rVV10", "program": "our DFT code", "energy_above_hull_meV_per_atom": 0, "magnetic_order": "none"}, "notes_on_the_results": {"notes": ["The remaining notes are on the crystal's structure and ground state.", "At its size, the gap in r²SCAN+rVV10 is typically 20 to 40% too narrow, by our tests, and can be under half the real one."]}, "run_times": {"this_property": ["Our DFT code, r²SCAN+rVV10 single point with Bader charges (12 atoms, 96 k-points): 74 s on 4 vCPUs (Intel Xeon)."]}}